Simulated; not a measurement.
{"formula": "Li3NiIn2O6", "space_group": "C2/m", "property": "Bader charges", "method": {"name": "r²SCAN+U (U = 2.4 eV on Ni), with Bader's analysis of the density", "program": "our DFT code", "known_error": "In our tests on over 100 crystals, our DFT code's and VASP's mean charges of an element differed by 0.01 e in the median, and by about 0.3 e at most, in perchlorates, where our DFT code's match a calculation with all the electrons."}, "notes": ["Sites are numbered by element in the order of the structure's list, and are given only where an element's atoms differ by 0.05 e or more.", "A Bader charge is not an oxidation state: in a salt it's usually smaller, and in an alloy it also counts how the atoms share the space.", "Our own script averages the atoms' charges, and gives any maximum of the density on a bond between two like atoms of a non-metal or metalloid to those atoms.", "The remaining notes are on the crystal's structure and ground state.", "In our tests on oxides, the gap in r²SCAN with a U missed measured ones by 0.5 eV on average, and was about as often too wide as too narrow.", "r²SCAN+U can choose the wrong magnetic order, or give one to a crystal that really has none."], "caution": "The crystal's structure or ground state is in some doubt; see the notes after the results.", "structure": {"cell": {"a": 5.284, "b": 9.357, "c": 5.135, "beta": 108.2}, "sites": [["Li", "2a", 0, 0, 0], ["Li", "4g", 0, 0.3542, 0], ["Ni", "2d", 0, 0.5, 0.5], ["In", "4h", 0, 0.1703, 0.5], ["O", "4i", 0.272, 0, 0.7217], ["O", "8j", 0.234, 0.3441, 0.7407]], "relaxed_in": "r²SCAN+U (U = 2.4 eV on Ni)", "starting_structure": "a calculated one from the Alexandria database"}, "values": {"mean_charges_e": {"Li": 0.91, "Ni": 1.41, "In": 1.88, "O": -1.32}, "charges_of_unlike_sites_e": {"O1": -1.28, "O2": -1.33}, "mean_basin_volumes_Å3": {"Li": 3.1, "Ni": 7.7, "In": 11.3, "O": 13.5}}, "ground_state": {"method": "r²SCAN+U", "program": "our DFT code", "energy_above_hull_meV_per_atom": 47, "magnetic_order": "antiferromagnetic"}, "notes_on_the_results": {"notes": ["The remaining notes are on the crystal's structure and ground state.", "Started from a learned potential's guess instead, DFT relaxes the crystal into another form, with space group C2/m and 10.19 Å³ per atom, which is 9 meV per atom lower, and which the energy above the hull doesn't count."]}, "run_times": {"this_property": ["Our DFT code, r²SCAN+U single point with Bader charges (24 atoms, 144 k-points, spin-polarised): 18 s on 16 vCPUs (AMD EPYC)."]}}